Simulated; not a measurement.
{"formula": "Sr2NiZn6", "space_group": "P-3m1", "property": "plasma frequency and Fermi velocity", "method": {"name": "r²SCAN", "program": "The DFT code and BoltzTraP2 26.3.1", "known_error": "In our tests on 28 metals, its plasma frequencies missed the measured ones by 13% in the median and were mostly too high, most of all in the magnets Fe and FeSn, at 1.7 and 2.6 times the measured."}, "notes": ["BoltzTraP2 interpolated the bands from 1064 irreducible k-points. The sums over the Fermi surface are at 300 K, without spin–orbit coupling. The plasma frequency is Drude's, unscreened. All electrons are taken to have one mean free path λ, which isn't calculated. Correlations that make electrons heavier are left out."], "values": {"plasma_frequency_eV": 4.46, "rms_fermi_velocity_1e5_m_per_s": 5.77, "resistivity_times_mean_free_path_1e-16_ohm_m2": 15.2, "lowest_plasma_frequency_eV": 4.24, "highest_plasma_frequency_eV": 4.57, "resistivity_times_mean_free_path_along_best_axis_1e-16_ohm_m2": 14.6, "resistivity_times_mean_free_path_along_worst_axis_1e-16_ohm_m2": 16.6}, "structure": {"cell": {"a": 5.94, "c": 5.777}, "sites": [["Sr", "2d", "1/3", "2/3", 0.1582], ["Ni", "1a", 0, 0, 0], ["Zn", "6i", 0.1628, 0.8372, 0.6745]], "relaxed_in": "r²SCAN", "starting_structure": "a calculated one from the Alexandria database"}, "ground_state": {"method": "r²SCAN", "program": "dft", "energy_above_hull_meV_per_atom": 116, "magnetic_order": "none"}, "notes_on_the_results": {"notes": ["The plasma frequency is 4.57 eV in the ab plane and 4.24 along c, with a root mean square of 4.46. On their own k-mesh, these sums have 0.45 states per eV and atom at the Fermi level.", "The resistivity times λ is 14.6 × 10⁻¹⁶ Ω m² in the ab plane and 16.6 along c, with a harmonic mean of 15.2."]}, "run_times": {"this_property": ["r²SCAN single point with band energies (9 atoms, 336 k-points, bands at 62 k-points): 24 s on 4 vCPUs (Intel Xeon).", "r²SCAN single point with band energies, 6 runs (9 atoms, 336 k-points): from 10 s (bands at 162 k-points) to 22 s (bands at 1,064 k-points) on 16 vCPUs, summing to 98 s.", "BoltzTraP2, band interpolation and Boltzmann transport, 4 runs (9 atoms, 5 bands): from 6 s (62 irreducible k-points) to 14 s (1,064 irreducible k-points) on 4 vCPUs (AMD EPYC), summing to 34 s.", "Together these used 30 vCPU-minutes."]}}